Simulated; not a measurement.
{"formula": "BiRh2Te3", "space_group": "P-3m1", "property": "Bader charges", "method": {"name": "r²SCAN+rVV10, with Bader's analysis of the density", "program": "our DFT code", "known_error": "In our tests on over 100 crystals, our DFT code's and VASP's mean charges of an element differed by 0.01 e in the median, and by about 0.3 e at most, in perchlorates, where our DFT code's match a calculation with all the electrons."}, "notes": ["Sites are numbered by element in the order of the structure's list, and are given only where an element's atoms differ by 0.05 e or more.", "A Bader charge is not an oxidation state: in a salt it's usually smaller, and in an alloy it also counts how the atoms share the space.", "Our own script averages the atoms' charges, and gives any maximum of the density on a bond between two like atoms of a non-metal or metalloid to those atoms.", "Electrons between the atoms, as in an electride, count as an atom's unless the density has a maximum there.", "The values leave out spin–orbit coupling."], "values": {"mean_charges_e": {"Bi": 0.64, "Rh": -0.33, "Te": 0.0}, "charges_of_unlike_sites_e": {"Rh1": -0.16, "Rh2": -0.38}, "mean_basin_volumes_Å3": {"Bi": 26.1, "Rh": 18.4, "Te": 28.0}}, "structure": {"cell": {"a": 7.815, "c": 5.549}, "sites": [["Bi", "2d", "1/3", "2/3", 0.2795], ["Rh", "1a", 0, 0, 0], ["Rh", "3e", 0.5, 0, 0], ["Te", "6i", 0.1683, 0.8317, 0.7522]], "relaxed_in": "r²SCAN+rVV10", "starting_structure": "a calculated one from the Alexandria database"}, "ground_state": {"method": "r²SCAN+rVV10", "program": "our DFT code", "energy_above_hull_meV_per_atom": 61, "magnetic_order": "none"}, "notes_on_the_results": {"notes": ["The remaining notes are on the crystal's structure and ground state.", "Spin–orbit coupling takes the ground state's density of states at the Fermi level from 0.19 to 0.25 per eV per atom."]}, "run_times": {"this_property": ["Our DFT code, r²SCAN+rVV10 single point with Bader charges (12 atoms, 432 k-points): 23 s on 16 vCPUs (Intel Xeon)."]}}